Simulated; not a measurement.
{"formula": "SrCuPdF6", "space_group": "P312", "property": "refractive index and optical absorption", "method": {"name": "r²SCAN by independent particles, moved to HSE06's gap, without excitons, local fields, phonons or spin–orbit coupling", "program": "dft", "known_error": "We have no test on magnets, and in our tests on 54 other crystals with direct gaps over 1.2 eV, it missed the refractive index measured below the gap by 3% on average."}, "notes": ["The onsets share the error of HSE06's gap. In our tests on 44 magnetic insulators of 3d metals, HSE06 missed the measured gap, mostly an edge of absorption, by 0.7 eV on average, and was usually too wide.", "The remaining notes are on the crystal's structure and ground state.", "r²SCAN can choose the wrong magnetic order, or give one to a crystal that really has none."], "caution": "Some of these results are doubtful; see the notes after them.", "values": {"refractive_index_at_long_wavelengths": 1.51, "electronic_permittivity": 2.29, "refractive_index_at_589_nm": 1.52, "refractive_index_at_589_nm_by_polarisation": {"across c": 1.54, "along c": 1.5}, "birefringence_at_long_wavelengths": 0.045, "birefringence_at_589_nm": 0.05, "abbe_number": 55, "onset_of_direct_absorption_at_1_per_μm_eV": 4.14, "onset_above_band_gap_eV": 0.03, "onset_of_direct_absorption_at_10_per_μm_eV": 4.72, "direct_absorption_at_589_nm_per_μm": 0, "efficiency_of_an_ideal_solar_cell_0.5_μm_thick_by_direct_absorption_percent": 0.0}, "structure": {"cell": {"a": 5.489, "c": 5.177}, "sites": [["Sr", "1a", 0, 0, 0], ["Cu", "1d", "1/3", "2/3", 0.5], ["Pd", "1f", "2/3", "1/3", 0.5], ["F", "6l", 0.0204, 0.3657, 0.282]], "relaxed_in": "r²SCAN", "starting_structure": "a calculated one from the Alexandria database"}, "ground_state": {"method": "r²SCAN", "program": "dft", "energy_above_hull_meV_per_atom": 66, "magnetic_order": "antiferromagnetic"}, "notes_on_the_results": {"notes": ["Every transition is moved up by 2.95 eV, which makes the least direct gap 4.14 eV, as in HSE06. That is also its band gap, to within 0.02 eV.", "The transition across r²SCAN's least direct gap is forbidden or nearly so: its Kane energy 2|p|²/m is under 0.01 eV. No transition at that point up to 3.0 eV higher has a mean Kane energy of 1 eV.", "The polarisations' onsets lie close together: their spread, from where one reaches 1 per μm to where all do, is 0.02 eV.", "Up to 11 eV, the mean ε₂, smoothed by 0.1 eV, has peaks of 0.49 at 4.8 eV, 0.28 at 5.3 eV, 0.31 at 6.9 eV and 3.0 at 8.6 eV.", "The shift exceeds the gap that it corrects, so the strength of the absorption near the edge is uncertain. Where that absorption is strong, the index is uncertain too, even at long wavelengths. In a magnet one shift for all transitions is crude, and those within an ion's own shell, which colour many such crystals, are missing. Its magnetic order, with its orbitals, has less symmetry than the given structure, and so adds to any difference between polarisations. Domains, or warmth, would average that part out.", "The order of its spins splits polarisations that the given structure makes alike, so the spread of the onsets is unsure, and the birefringence may owe something to that order.", "The remaining notes are on the crystal's structure and ground state.", "In its magnetic order, a distortion strains the crystal by up to 2.3% and shifts atoms by up to 0.09 Å, which is averaged out in the structure that is given.", "Without a U, the gap in r²SCAN of a compound with moments on an open d shell can be several times too narrow."]}, "run_times": {"this_property": ["HSE06 single point with band energies (18 atoms, 30 k-points, bands at 4 k-points, spin-polarised): 55 s on 16 vCPUs (AMD EPYC).", "r²SCAN single point with independent-particle optics (18 atoms, 144 k-points, 166 bands, k·p interpolation between the k-points, spin-polarised): 99 s on 16 vCPUs (AMD EPYC).", "r²SCAN single point with independent-particle optics (18 atoms, 144 k-points, 1 k-point for the optics, 44 empty bands, spin-polarised): 51 s on 16 vCPUs (AMD EPYC).", "Together these used 55 vCPU-minutes."]}}